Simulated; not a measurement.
{"formula": "Rh2Zn6Ga", "space_group": "C2/m", "property": "orbital make-up of the electronic states", "method": {"name": "r²SCAN, with Löwdin's projections of the states", "program": "our DFT code", "known_error": "In our tests on 61 crystals, our DFT code and VASP agreed within 0.05 eV on a centre and 1 point on a share nine times in ten, but another choice of orbitals often changes a share by 10 to 60% of itself, and typically moves a centre by 0.1 eV, or by 0.3 for an early metal's d and 0.7 for a metal's p."}, "notes": ["Our DFT code projects the states on free atoms' orbitals, made orthogonal by Löwdin's method, and our own script averages over energy, so counts and shares are approximate.", "A shell's centre is the mean energy of the middle 80% of its filled states, over all its element's atoms, and its marks are the means around their 10% and 90% points. Its count includes its share of the bonds, so a formally empty shell has one too.", "In our tests against measurement (in arXiv:1505.05245 and arXiv:2007.11150), r²SCAN put the d states of Zn and Cd 1.6 to 3.2 eV too high.", "Energies are from the Fermi level, and states are counted down to −12 eV, or −17 for Zn 3d, Ga 4s and Ga 4p. A shell may have gaps between its marks, so its centre is a mean and needn't be a level. Weight in a distant band can pull a mark far out, and the centre too.", "Densities of states are of both spins, and are converged to about 5%, except beside narrow peaks and in dips. Those at the Fermi level are averaged over about 0.1 eV, so beside a steep edge they take in its tail."], "caution": "Some of these results are doubtful; see the notes after them.", "values": {"filled_shells": {"Rh 4d": {"electrons_per_atom": 8.7, "centre_eV": -2.6, "lower_mark_eV": -5.0, "upper_mark_eV": -1.1}, "Zn 3d": {"electrons_per_atom": 10.0, "centre_eV": -7.78, "lower_mark_eV": -8.4, "upper_mark_eV": -7.2}, "Ga 4s": {"electrons_per_atom": 1.4, "centre_eV": -7.47, "lower_mark_eV": -10.1, "upper_mark_eV": -2.6}, "Ga 4p": {"electrons_per_atom": 2.8, "centre_eV": -4.46, "lower_mark_eV": -8.3, "upper_mark_eV": -1.1}}, "states_at_the_fermi_level_per_eV_per_atom": 0.29, "mean_states_per_eV_per_atom_in_ranges_from_the_fermi_level": {"−1.5 to 0 eV": 0.41, "−0.3 to 0 eV": 0.32, "0 to 0.3 eV": 0.28, "0 to 1.5 eV": 0.25}, "shares_at_the_fermi_level_percent": {"Rh 4d": 33, "Ga 4p": 12, "Ga 4s": 3, "Zn 3d": 2, "the rest": 51}, "states_at_the_fermi_level_per_eV_per_atom_of_its_element": {"Rh 4d": 0.44, "Zn 3d": 0.008, "Ga 4s": 0.069, "Ga 4p": 0.3}}, "structure": {"cell": {"a": 11.933, "b": 3.726, "c": 5.909, "beta": 109.67}, "sites": [["Rh", "4i", 0.4476, 0, 0.7002], ["Zn", "4i", 0.1053, 0, 0.648], ["Zn", "4i", 0.2279, 0, 0.3423], ["Zn", "4i", 0.3275, 0, 0.0017], ["Ga", "2a", 0, 0, 0]], "relaxed_in": "r²SCAN", "starting_structure": "a calculated one from the Alexandria database"}, "ground_state": {"method": "r²SCAN", "program": "our DFT code", "energy_above_hull_meV_per_atom": 51, "magnetic_order": "none"}, "notes_on_the_results": {"notes": ["Within 1.5 eV of the Fermi level the density of states, per eV and atom and averaged over about 0.1 eV, is highest (0.60) at the lower end of that range. Within 1.5 eV of the Fermi level it is lowest (0.20) at the upper end of that range.", "The rest of the states lies in shells that aren't named, such as most elements' outer s, or in no orbital, as between the atoms. At the Fermi level it is so large that the named shells are a poor description. Most metals' empty p shells aren't projected on, so their neighbours' counts and shares take in part of that weight."]}, "run_times": {"this_property": ["Our DFT code, r²SCAN single point with density of states (9 atoms, 700 k-points, 4,332-point k-mesh for the density of states): 55 s on 16 vCPUs (AMD EPYC)."]}}